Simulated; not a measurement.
{"step": "NH2* + O* → NH* + OH*", "face": "CoAl(110)", "about": "Part of a network of reactions for the thermal atomic layer deposition of CoAl on itself. The slab was cut from the crystal at rev-vdW-DF2's lattice (a = 2.839 Å), and is 6.2 Å thick, with its lowest 50% of atoms held and Al and Co outermost. It's the face that NiAl and RhAl have lowest in rev-vdW-DF2, and its surface energy is 5% above that of CoAl's own lowest, (210), at the middle of the film's range of chemical potentials. In rev-vdW-DF2's tests of this slab with Cl, CO and an adatom, a finer k-mesh than the energies' moved an energy of adsorption by up to 0.02 eV (0.8%), a wider cell (where the site was the same) by 0.006 eV (0.3%), and more held layers by 0.04 eV (1.9%), where the percentages are of those energies' mean size. The clean slab has no moment in rev-vdW-DF2, but r²SCAN+rVV10 has a magnetic state that is 41 meV an atom lower, which isn't used.", "method": "Plane-wave PAW DFT in our DFT code. rev-vdW-DF2 made the structures and vibrations, from starts that learned potentials proposed, and r²SCAN+rVV10, optB88-vdW and RPBE are single points on those structures. optB88-vdW is close kin to rev-vdW-DF2, so their agreement shows little, and RPBE has no dispersion, so it binds large fragments too weakly. A star marks what is adsorbed. Each fragment is alone in its cell on a clean face, where a film that grows is crowded and rough. Energies are electronic, with no zero-point energy unless they say so. The slab is Al32Co32, with its lowest 32 atoms held, in a cell of 0.91 nm² by 22.5 Å, with a dipole correction. Its k-mesh is 2×2 shifted for structures and 3×3 shifted for energies, which are extrapolated from a Gaussian smearing of 0.2 eV. Each energy had a search for lower electronic states. rev-vdW-DF2's also tested for a magnet, and the other methods have spin only where it found one. Wavenumbers are with the slab held still, so by the reduced mass the stretch of a bond to one of its atoms is too low, by up to about half where that atom is much the lighter. Reactants and products are each at their lowest found, and apart, from runs that aren't among those timed here. Atoms count as bonded within 1.22 times the sum of their covalent radii plus 0.1 Å, and hollows of different stacking aren't told apart.", "search": "The learned potential PET-MAD began 18 scans and 40 guesses with the bonds half made, and refined the lowest, which it also tried at 24 other places. Another learned potential climbed from 32 copies of the lowest tops. DFT tried 4 of the lowest paths, and a lower one may exist. Moves between sites and conformers are taken to be faster than the step. One calculator jumped between all these structures, which is the likely cause of any warning on its trajectory's energy.", "known_errors": ["Against 15 barriers of small molecules on Ru, Rh, Ir and NiAl, derived from measurements (three are those of functionals that match molecular beams, one of them RPBE), the mean absolute error was 0.41 eV (46% of the mean size) in rev-vdW-DF2, 0.50 (55%) in r²SCAN+rVV10, 0.35 (39%) in optB88-vdW and 0.16 (18%) in RPBE. On average rev-vdW-DF2 put the 7 from the gas 0.56 eV (77%) too low, the 5 splittings on the surface 0.29 eV (31%) too low and the 3 recombinations 0.28 eV (22%) too high. In rev-vdW-DF2, 29 differences between them of over 0.2 eV (0.87 on average) were 58% off, and 86% had the right sign. So rev-vdW-DF2 missed our pass mark (0.2 eV and 25%, with differences under 50% off and 85% right in sign). RPBE met it. Trends between faces are barely tested. No measured case had a halogen, a precursor or a large ligand, or was on Mo or a silicide.", "A random 162 steps were searched again on PET-MAD alone, about three times as hard and from another seed. In rev-vdW-DF2 its top was over 0.1 eV lower (about 14% of a typical barrier) in 24, and that much higher in 11. Only 10 of the lower ones were converged saddles that lead to the products, and those were at most 0.5 eV lower.", "As a test of the program alone, VASP made r²SCAN+rVV10 single points on the same structures for 1099 steps of smaller fragments without spin. Its barriers differed from our DFT code's by a mean 0.004 eV (0.6% of their mean size), and by at most 0.03."], "outcome": "The top is a saddle that was converged on DFT's forces, with a negative curvature along its mode. DFT relaxations from its two sides gave the structures before and after it. Those could stop at 0.05 eV/Å, so either may be a shelf and no true minimum.", "top_above_the_reactants_eV": {"rev-vdW-DF2": 0.87, "r²SCAN+rVV10": 0.86, "optB88-vdW": 0.96, "RPBE": 0.96, "range": "0.10 eV, 11% of their mean size (0.10 eV without RPBE)"}, "reaction_energy_eV": {"rev-vdW-DF2": 0.02, "r²SCAN+rVV10": -0.05, "optB88-vdW": 0.11, "RPBE": 0.15, "range": "0.20 eV, of values near zero (0.16 eV without RPBE)", "signs": "differ"}, "rates": {"about": "By transition-state theory, at kT/h over the highest in free energy of the top and the two sides, with no tunnelling, diffusion or count of equivalent paths. Where two fragments meet, a constant is per site, and is to be multiplied by both coverages. The adsorbate's atoms vibrate harmonically on a rigid slab, with imaginary modes and those under 50 cm⁻¹ raised to that, which understates the entropy of what is loosely bound.", "°C": [200, 300, 400], "forward": {"rev-vdW-DF2_zero_point_change_to_the_top_eV": -0.17, "rev-vdW-DF2_prefactor_over_the_top_at_300_°C_per_s": "6.1e+12", "log10_rate_constant_per_s": {"rev-vdW-DF2": [5.3, 6.6, 7.6], "r²SCAN+rVV10": [5.3, 6.7, 7.6], "optB88-vdW": [4.2, 5.8, 6.9], "RPBE": [4.3, 5.8, 6.9], "range": [1.1, 0.9, 0.7], "range_without_RPBE": [1.1, 0.9, 0.7]}}, "backward": {"rev-vdW-DF2_zero_point_change_to_the_top_eV": -0.14, "rev-vdW-DF2_prefactor_over_the_top_at_300_°C_per_s": "6.6e+12", "log10_rate_constant_per_s": {"rev-vdW-DF2": [5.3, 6.6, 7.5], "r²SCAN+rVV10": [4.5, 6.0, 7.0], "optB88-vdW": [5.2, 6.5, 7.5], "RPBE": [5.6, 6.9, 7.8], "range": [1.1, 0.9, 0.8], "range_without_RPBE": [0.8, 0.6, 0.5]}}}, "in_rev-vdW-DF2": {"apart": {"NH2*": "N to 1 Al and 1 Co", "O*": "O to 2 Al and 1 Co", "NH*": "N to 1 Al and 2 Co", "OH*": "O to 1 Al and 2 Co"}, "along_the_path": {"before": {"eV_against_the_top_on_the_structures_mesh": -1.03, "parting_N1–H2_Å": 1.03, "forming_H2–O4_Å": 2.39, "bonded": "N to 1 Al and 1 Co; O to 2 Al and 1 Co"}, "top": {"eV_against_the_top_on_the_structures_mesh": 0.0, "parting_N1–H2_Å": 1.43, "forming_H2–O4_Å": 1.16, "bonded": "N to 1 Al and 2 Co; O to 2 Al and 1 Co"}, "after": {"eV_against_the_top_on_the_structures_mesh": -0.61, "parting_N1–H2_Å": 2.9, "forming_H2–O4_Å": 0.98, "bonded": "N to 1 Al and 2 Co; O to 2 Al and 1 Co"}}, "at_the_top": {"bonds_to_the_slab_Å": {"N1–Al(s)": [1.93], "N1–Co(s)": [1.96, 2.03], "O4–Al(s)": [1.89, 1.94], "O4–Co(s)": [2.08]}, "own_bonds_Å": {"N1–H3": 1.03, "H2–O4": 1.16}, "bader_charge_e": -2.04, "bader_charges_e": {"N1": -1.49, "H2": 0.54, "H3": 0.37, "O4": -1.46}, "work_function_eV": {"clean": 5.0, "with_it": 4.7}, "d_band_centre_of_the_bonded_atoms_when_clean_eV": -0.72, "largest_move_of_a_slab_atom_Å": 0.18, "wavenumbers_cm-1": "1157i 273 321 343 440 483 513 666 709 1092 1589 3321", "structure_Å": "N1 0.00 0.00 1.17; H2 0.50 -1.29 1.53; H3 -0.29 0.31 2.11; O4 0.97 -2.30 1.20; Al(s) -1.28 0.86 0.01; Co(s) 1.31 0.68 -0.13; Co(s) -0.35 -1.48 -0.19; Al(s) 2.27 -1.65 0.00; Al(s) 0.51 -3.83 0.10"}}, "notes_on_the_results": {"doubts": ["The minimum just before the top, with the reactants side by side, lies 0.14 eV below them apart, so the barrier from there is that much higher."]}, "run_times": ["a search for a fragment's poses with the learned potential PET-MAD (67 atoms): 90 s on 16 vCPUs (AMD EPYC).", "a search for a step's saddles with the learned potential PET-MAD (68 atoms): 633 s on 16 vCPUs (AMD EPYC).", "rev-vdW-DF2 search for a saddle and its ends in our DFT code, with the learned potential PET-MAD choosing the steps, 2 runs (68 atoms): 406 to 541 s each on 16 vCPUs (AMD EPYC).", "rev-vdW-DF2 relaxation of a slab in our DFT code (64 atoms): 17 s on 16 vCPUs (AMD EPYC).", "rev-vdW-DF2 single point on a slab in our DFT code, with a search for lower electronic states, 3 runs (64 to 68 atoms): 11 to 780 s each on 16 vCPUs (AMD EPYC).", "r²SCAN+rVV10 single point on a slab in our DFT code, with a search for lower electronic states, 2 runs (64 to 68 atoms): 62 to 118 s each on 16 vCPUs (AMD EPYC).", "optB88-vdW single point on a slab in our DFT code, with a search for lower electronic states, 2 runs (64 to 68 atoms): 23 to 35 s each on 16 vCPUs (AMD EPYC).", "RPBE single point on a slab in our DFT code, with a search for lower electronic states, 2 runs (64 to 68 atoms): 15 to 26 s each on 16 vCPUs (AMD EPYC).", "searches for saddles and their ends with a learned potential, and not DFT (68 atoms): 12 s on one shared H100.", "rev-vdW-DF2 force constants of an adsorbate by finite differences in our DFT code (68 atoms): 258 s on 16 vCPUs (AMD EPYC)."]}